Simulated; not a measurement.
{"formula": "KPbB5O9", "space_group": "P2_1/c", "property": "Bader charges", "method": {"name": "r²SCAN, with Bader's analysis of the density", "program": "our DFT code", "known_error": "In our tests on over 100 crystals, our DFT code's and VASP's mean charges of an element differed by 0.01 e in the median, and by about 0.3 e at most, in perchlorates, where our DFT code's match a calculation with all the electrons."}, "notes": ["Sites are numbered by element in the order of the structure's list, and are given only where an element's atoms differ by 0.05 e or more.", "A Bader charge is not an oxidation state: in a salt it's usually smaller, and in an alloy it also counts how the atoms share the space.", "Our own script averages the atoms' charges, and gives any maximum of the density on a bond between two like atoms of a non-metal or metalloid to those atoms.", "The values leave out spin–orbit coupling.", "The remaining notes are on the crystal's structure and ground state.", "The gap in r²SCAN is typically 20 to 30% too narrow, by our tests.", "With spin–orbit coupling a gap in r²SCAN is usually too narrow, so it needn't be nearer the real one than the gap without."], "caution": "The crystal's structure or ground state is in some doubt; see the notes after the results.", "values": {"mean_charges_e": {"K": 0.88, "Pb": 1.5, "B": 2.43, "O": -1.61}, "charges_of_unlike_sites_e": {"O1": -1.62, "O2": -1.64, "O3": -1.63, "O4": -1.6, "O5": -1.62, "O6": -1.64, "O7": -1.65, "O8": -1.52, "O9": -1.61}, "mean_basin_volumes_Å3": {"K": 18.6, "Pb": 23.9, "B": 1.4, "O": 15.2}}, "structure": {"cell": {"a": 6.736, "b": 8.43, "c": 13.728, "beta": 94.61}, "sites": [["K", "4e", 0.0149, 0.1489, 0.0972], ["Pb", "4e", 0.4081, 0.0189, 0.7313], ["B", "4e", 0.0257, 0.7087, 0.6839], ["B", "4e", 0.115, 0.0175, 0.311], ["B", "4e", 0.3189, 0.23, 0.3949], ["B", "4e", 0.3213, 0.6833, 0.5739], ["B", "4e", 0.4606, 0.1731, 0.0589], ["O", "4e", 0.0455, 0.6176, 0.2062], ["O", "4e", 0.1188, 0.6298, 0.7708], ["O", "4e", 0.1309, 0.6692, 0.5969], ["O", "4e", 0.1824, 0.1659, 0.8368], ["O", "4e", 0.2791, 0.0633, 0.3691], ["O", "4e", 0.3151, 0.2466, -0.0006], ["O", "4e", 0.356, 0.6432, 0.4791], ["O", "4e", 0.4295, 0.1334, 0.1513], ["O", "4e", 0.4748, 0.736, 0.6374]], "relaxed_in": "r²SCAN", "starting_structure": "a calculated one from the Materials Cloud three-dimensional crystals database, as copied in the data set Massive Atomic Diversity"}, "ground_state": {"method": "r²SCAN", "program": "our DFT code", "energy_above_hull_meV_per_atom": 0, "magnetic_order": "none"}, "notes_on_the_results": {"notes": ["The basins leave out 4% of the cell, where the density is under 0.001 electrons per bohr³.", "The remaining notes are on the crystal's structure and ground state.", "The ground state's band edges weren't searched for again with spin–orbit coupling, so its gap with that may be too wide."]}, "run_times": {"this_property": ["Our DFT code, r²SCAN single point with Bader charges (64 atoms, 48 k-points): 46 s on 16 vCPUs (AMD EPYC)."]}}